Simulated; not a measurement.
{"formula": "AcAl2AmO6", "space_group": "P4_2/ncm", "property": "electric field gradients and quadrupole couplings", "method": {"name": "r²SCAN", "program": "dft", "known_error": "In our tests on 74 crystals, none a known magnet or with a U, 83 quadrupole couplings lay typically 10% from the measured ones, but small ones can be far off, and in four salts with nearly degenerate d orbitals Fe's Mössbauer splittings were mostly 1.6 to 3 times too large."}, "notes": ["The gradients are for atoms at rest. Vzz is the tensor's principal value of largest size. A coupling is the size of eQVzz/h, for the isotope's tabulated quadrupole moment Q (Stone, IAEA, INDC(NDS)-0833, 2021). A site's number counts its element's sites in the structure's order.", "Spin–orbit coupling is left out, which can move the gradients at and beside Am. In our tests it moved some heavy elements' by next to nothing, and Bi's in Bi₂Se₃ by over half.", "We haven't compared a gradient at Ac with measurement, so the known error doesn't cover it.", "The gradients are those of the magnetic state, whose order, uneven filling of the orbitals or slight distortion can give a site a gradient or an asymmetry that the structure's symmetry forbids. Where it makes a site's atoms differ, the largest is given. An NQR line leaves out the hyperfine field of that order, which would split it.", "The remaining notes are on the crystal's structure and ground state.", "Nearly all the compounds of Am from which the hull is built are copies of like elements' compounds, so a missing competing phase is likelier than usual.", "A partly filled 5f shell has several states in r²SCAN, and a calculation can end in one that is up to 0.1 eV per atom above the lowest, with another gap and another ranking of the magnetic orders. An order of the 5f electrons can distort a crystal far more here than it really does: in our tests it strained a cubic one by 3.5%. In our tests against measurement, r²SCAN bound trivalent americium too weakly, by about 0.8 eV for each Am atom, and tetravalent by 0.4. So it can make americium divalent where it really isn't.", "The ground state's moments on americium are the spins alone, without the orbital moments that spin–orbit coupling brings. In trivalent americium, the usual kind, the orbital moment cancels the spin, so americium may really have no moment.", "r²SCAN puts the filled 5f levels of americium too high and the empty ones too low, so the real gap may be much wider than r²SCAN's, as it was by 1.5 to 2 eV in our tests of three dioxides.", "r²SCAN can choose the wrong magnetic order, or give one to a crystal that really has none."], "structure": {"origin_choice": 2, "cell": {"a": 5.369, "c": 15.341}, "sites": [["Al", "4a", 0.75, 0.25, 0], ["Al", "4b", 0.75, 0.25, 0.75], ["Ac", "4e", 0.25, 0.25, 0.1252], ["Am", "4e", 0.25, 0.25, 0.3779], ["O", "4c", 0, 0, 0.5], ["O", "4d", 0, 0, 0], ["O", "8f", 0.75, 0.25, 0.1253], ["O", "8i", 0.0368, 0.0368, 0.2559]], "relaxed_in": "r²SCAN", "starting_structure": "a guess, made by putting other elements into another crystal's structure, with its cell estimated from like compounds, by learned potentials and a fit to DFT's volumes"}, "values": {"sites": {"Al1": {"Vzz_1e21_V_per_m2": 0.41, "asymmetry": 0.07, "Vzz_axis": "along c (towards a neighbouring O)", "isotope": "27Al", "quadrupole_coupling_size_MHz": 1.44, "highest_NQR_line_MHz": 0.431}, "Al2": {"Vzz_1e21_V_per_m2": -0.069, "asymmetry": 0.01, "Vzz_axis": "along c (towards a neighbouring O)", "isotope": "27Al", "quadrupole_coupling_size_MHz": 0.245, "highest_NQR_line_MHz": 0.074}, "Ac": {"Vzz_1e21_V_per_m2": 10.2, "asymmetry": 0.34}, "Am": {"Vzz_1e21_V_per_m2": null}, "O1": {"Vzz_1e21_V_per_m2": -2.97, "asymmetry": 0.48, "isotope": "17O", "quadrupole_coupling_size_MHz": 1.84, "highest_NQR_line_MHz": 0.53}, "O2": {"Vzz_1e21_V_per_m2": -3.09, "asymmetry": 0.6, "isotope": "17O", "quadrupole_coupling_size_MHz": 1.91, "highest_NQR_line_MHz": 0.54}, "O3": {"Vzz_1e21_V_per_m2": -3.16, "asymmetry": 0.44, "isotope": "17O", "quadrupole_coupling_size_MHz": 1.96, "highest_NQR_line_MHz": 0.567}, "O4": {"Vzz_1e21_V_per_m2": -3.04, "asymmetry": 0.72, "isotope": "17O", "quadrupole_coupling_size_MHz": 1.88, "highest_NQR_line_MHz": 0.522}}}, "ground_state": {"method": "r²SCAN", "program": "dft", "energy_above_hull_meV_per_atom": 25, "magnetic_order": "ferromagnetic"}, "notes_on_the_results": {"notes": ["In 10²¹ V/m², Vzz comes out as +19.3 (asymmetry 0.42) at Am. That isn't given as a value, since the f shell may be partly filled, and this calculation can't be relied on for which of its orbitals are filled.", "By Löwdin's projections, Al1's p orbital along the axis of Vzz holds 0.44 electrons, and the two across it 0.44 each on average; Al2's p orbital along the axis of Vzz holds 0.44 electrons, and the two across it 0.44 each on average. These counts move charge from anions to cations, so they compare only between sites with like neighbours, and to about 0.03 electron. In our tests an imbalance of under 0.2 electron followed the gradient poorly.", "The remaining notes are on the crystal's structure and ground state.", "The crystal's relaxation began in space group Cm with 10 atoms in the primitive cell, and ended within 0.03 Å of the higher symmetry of space group P4_2/ncm."]}, "run_times": {"this_property": ["r²SCAN single point with electric field gradients, 2 runs (40 atoms, spin-polarised): 2.8 min (128 k-points) and 7.4 min (256 k-points) on 16 vCPUs (Intel Xeon).", "r²SCAN single point (40 atoms, 196 k-points, spin-polarised): 11 min on 16 vCPUs (Intel Xeon).", "Together these used 5.6 vCPU-hours."]}}